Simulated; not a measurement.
{"formula": "CuReCl6", "space_group": "C2/m", "property": "relaxed structure and formation energy", "method": {"name": "r²SCAN+rVV10", "program": "dft", "known_error": "On crystals of molecules or chains in our tests, it missed measured formation enthalpies by 0.07 eV per atom and volumes by 3% on average. Its competing phases and elements may have used any of our builds. Put on one zero, their energies agreed within 0.13 meV per atom in nine of ten, but about one magnetic run in fifty ended in another state."}, "notes": ["The values with spin–orbit coupling rest on a further run, with no atom moved and the spins started along c. All the others leave it out.", "The hull is built from a list of measured and predicted phases of these elements, in the same method. Most of those were relaxed by a learned potential and then loosely by DFT, which in a few left the potential's cell as it was.", "In our tests the cohesive energies of 22 transition metals missed by 0.4 eV per atom on average, and a compound carries its elements' errors in proportion.", "A label such as Cl1 counts that element's sites, in the structure's order.", "The formation energy is relative to fcc Cu, hcp Re and Cl₂ molecules.", "Our list of phases has no other structure of this formula, so none was compared.", "r²SCAN binds monovalent Cu in halides too weakly against divalent Cu and the metal, by 0.3 to 0.5 eV for each Cu atom in our tests against measurement. So it makes the real CuCl, CuBr and CuI unstable, and halides with less Cu too stable.", "Without a U, r²SCAN+rVV10 can turn an insulating oxide or halide with moments into a metal.", "The magnetic orders were compared without spin–orbit coupling, which is strong on Re, and can change which is lowest.", "r²SCAN+rVV10 can give a metal moments that are too large, or that the real one lacks, and can choose the wrong order."], "caution": "Some of these results are doubtful; see the notes after them.", "values": {"formation_energy_eV_per_atom": -0.83, "energy_above_hull_meV_per_atom": 32, "cohesive_energy_eV_per_atom": 3.33, "band_gap_eV": 0.0, "states_at_fermi_level_per_eV_per_atom": 0.22, "unenhanced_sommerfeld_coefficient_mJ_per_K2_per_mol_of_atoms": 0.52, "density_g_per_cm3": 4.02, "volume_Å3_per_atom": 23.88, "magnetic_order": "ferrimagnetic", "kind_of_order_is_decided_in_this_method": false, "net_moment_μB_per_formula_unit": 2.0, "formation_energy_with_spin_orbit_eV_per_atom": -0.823, "band_gap_with_spin_orbit_eV": 0.0, "states_at_fermi_level_with_spin_orbit_per_eV_per_atom": 0.22, "dimensions_of_bonding": 1, "is_polar": false, "nearest_neighbours_Å": {"Cu–Cl": 2.34, "Re–Cl": 2.34}, "neighbours": {"Cu": "6 Cl (4 at 2.34 and 2 at 2.69 Å) and 2 Re at 3.00 Å [CuCl₆ octahedron, uneven bonds, angles 81 to 99°]", "Re": "6 Cl (2 at 2.34 and 4 at 2.36 Å) and 2 Cu at 3.00 Å [ReCl₆ octahedron, angles 85 to 95°]", "Cl1": "1 Re at 2.34 Å and 1 Cu at 2.69 Å (Re–Cl–Cu 73°)", "Cl2": "1 Cu at 2.34 Å and 1 Re at 2.36 Å (Cu–Cl–Re 79°)"}, "lowest_mixture_of_other_formulas": [{"formula": "ReCl4", "space_group": "P2/c", "share_of_atoms": 0.625, "formation_energy_eV_per_atom": -0.897, "structure_is_from": "the Materials Project"}, {"formula": "CuCl2", "space_group": "C2/m", "share_of_atoms": 0.375, "formation_energy_eV_per_atom": -0.804, "structure_is_from": "the Materials Project"}], "energy_above_that_mixture_meV_per_atom": 32}, "structure": {"cell": {"a": 6.152, "b": 10.418, "c": 6.002, "beta": 83.42}, "sites": [["Cu", "2a", 0, 0, 0], ["Re", "2c", 0, 0, 0.5], ["Cl", "4i", 0.3271, 0, 0.2604], ["Cl", "8j", 0.1375, 0.1539, 0.7371]], "relaxed_in": "r²SCAN+rVV10", "before_relaxation": {"source": "a calculated one from the Alexandria database", "space_group": "C2/m", "cell": {"a": 6.771, "b": 11.407, "c": 6.054, "beta": 91.79}, "sites": [["Cu", "2a", 0, 0, 0], ["Re", "2c", 0, 0, 0.5], ["Cl", "4i", 0.277, 0, 0.2738], ["Cl", "8j", 0.1403, 0.143, 0.7374]]}}, "notes_on_the_results": {"notes": ["DFT reaches this structure both by itself and after a learned potential has taken the relaxation's first steps. No distortion of lower symmetry was looked for, except any that an order of spins or orbitals brings, so the crystal may be unstable against one.", "The states at the Fermi level are averaged over about 0.1 eV. Its bands overlap so little that this average may be what gives it most of them, so they and the Sommerfeld coefficient are only rough.", "Through its 6 Cl, Cu shares faces with 2 Re. Through its 6 Cl, Re shares faces with 2 Cu.", "The strongest bonds, judged by their lengths, form chains, and the shortest contact between those is Cl–Cl at 3.57 Å.", "The magnetic order is undecided, since an order that lay near or below parallel spins in rougher runs has no final run on this structure.", "The gap depends on the magnetic order: on the k-points of the final runs in r²SCAN+rVV10, an order with opposed spins at +11.1 meV per Re has a gap of about 0.3 eV, where the given order has none.", "It has no gap, as the valence and conduction bands overlap, by at least 0.15 eV.", "With spin–orbit coupling it has no gap, as the valence and conduction bands, of both spins together, overlap by at least 0.13 eV. Without it there is none, as they overlap by at least 0.15 eV. The two overlaps come from different k-points, so a change in them needn't all be the coupling's."]}, "run_times": {"relaxation_and_ground_state": ["The learned potential PET-MAD, first guess at the structure, which DFT may not use (8 atoms): 12 s on 4 vCPUs (AMD EPYC).", "r²SCAN+rVV10 single point, 2 runs (8 atoms, spin-polarised): 29 s (60 k-points) and 42 s (48 k-points) on 4 vCPUs (AMD EPYC).", "r²SCAN+rVV10 single point, 3 runs (8 atoms, spin-polarised, light settings): from 12 s (160 k-points) to 26 s (128 k-points) on 16 vCPUs, summing to 60 s.", "r²SCAN+rVV10 relaxation, 15 runs (spin-polarised): from 9 s (8 atoms, 90 k-points, 2 steps) to 3.2 min (16 atoms, 96 k-points, 9 steps) on 16 vCPUs, summing to 14 min.", "r²SCAN+rVV10 single point (8 atoms, 144 k-points, light settings): 15 s on 4 vCPUs (Intel Xeon).", "r²SCAN+rVV10 single point, 28 runs (spin-polarised): from 5 s (8 atoms, 160 k-points, light settings) to 35 s (8 atoms, 8×8×8 k-mesh) on 16 vCPUs, summing to 7.1 min.", "r²SCAN+rVV10 single point with band energies, 5 runs (8 atoms, 8×8×8 k-mesh, spin-polarised): from 18 s (bands at 15 k-points) to 54 s (bands at 650 k-points) on 16 vCPUs, summing to 2.7 min.", "r²SCAN+rVV10 single point with density of states (8 atoms, 5×5×5 k-mesh, 10×10×10 k-mesh for the density of states, spin-polarised): 16 s on 16 vCPUs (Intel Xeon).", "r²SCAN+rVV10+SOC single point with density of states (8 atoms, 5×5×5 k-mesh, 10×10×10 k-mesh for the density of states): 91 s on 16 vCPUs (Intel Xeon).", "r²SCAN+rVV10+SOC single point with band energies (8 atoms, 5×5×5 k-mesh, bands at 17 k-points): 17 s on 16 vCPUs (AMD EPYC).", "Together these used 7.3 vCPU-hours."]}}